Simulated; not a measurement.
{"formula": "CaAl2C2", "space_group": "P-3m1", "property": "vacancy", "of": {"defect": "C vacancy", "charge": 0}, "method": {"name": "r²SCAN supercell, relaxed in a fixed cell", "program": "dft", "known_error": "In 25 pure metals the vacancy's energy was 0.3 eV from the measured one on average and up to 1.1 eV off, and five vacancies other than O's in compounds with a gap were 0.2 to 1.1 eV too low; no alloy or metallic compound was checked, and of magnetic compounds only two oxides, whose O vacancies were 0.3 and 0.9 eV too high."}, "notes": ["It is in a supercell of 90 atoms that repeats every 10.4 Å.", "In the compound the chemical potential of C is at most its element's, and wherever it is lower, the vacancy costs less by as much.", "This functional tends to spread electrons that may really be localised, with a distortion and a deep level, and no starting structure was made to localise a single one.", "Only the neutral defect was calculated, though in a crystal with a gap a charged one may cost less.", "The remaining notes are on the crystal's structure and ground state.", "The gap in r²SCAN is typically 20 to 30% too narrow, by our tests."], "caution": "Some of these results are doubtful; see the notes after them.", "structure": {"cell": {"a": 3.461, "c": 6.248}, "sites": [["Ca", "1a", 0, 0, 0], ["Al", "2d", "1/3", "2/3", 0.3651], ["C", "2d", "1/3", "2/3", 0.7108]], "relaxed_in": "r²SCAN", "starting_structure": "a calculated one from the Open Quantum Materials Database"}, "values": {"formation_energy_with_its_atom_put_in_its_element_eV": 2.85, "the_same_with_no_atom_moved_eV": 3.42, "element_as": "graphite (space group P6_3/mmc)", "change_of_net_moment_muB": null}, "ground_state": {"method": "r²SCAN", "program": "dft", "energy_above_hull_meV_per_atom": 0, "magnetic_order": "none"}, "notes_on_the_results": {"notes": ["Relaxing moves the nearest atoms: 4 Al by 0.12 Å outwards on average.", "It has a moment of 0.66 μB. This cell's electrons don't divide between the spins in whole numbers, as a lone defect's would, so its moment is unsure. The crystal's gap in r²SCAN is 1.12 eV, and the vacancy leaves 2.0 electrons in the conduction band or near it. Electrons or holes crowd the band of so small a cell, and an estimate of that, 0.17 eV, has been taken off the energy. Even so, the vacancy's energy can lie 0.5 eV from a lone one's.", "A learned potential (PET-OMat) gave DFT its first guess, and found no other low minimum by pushing the atoms around this vacancy."]}, "run_times": {"this_property": ["The learned potential PET-OMat, relaxations of a supercell with a vacancy (89 atoms, 1 defect position): 35 s on 16 vCPUs (AMD EPYC).", "r²SCAN relaxation in a fixed cell, 3 runs (9 k-points): from 19 s (89 atoms, 5 steps) to 33 s (89 atoms, spin-polarised, 3 steps) on 16 vCPUs (AMD EPYC), summing to 72 s.", "r²SCAN single point, 4 runs (89 atoms, spin-polarised): from 26 s (9 k-points) to 58 s (18 k-points) on 16 vCPUs (AMD EPYC), summing to 2.6 min.", "r²SCAN single point, 2 runs (5 atoms): 6 s (162 k-points) and 8 s (324 k-points) on 4 vCPUs (AMD EPYC).", "Together these used 71 vCPU-minutes.", "Its runs, timed or not, include those on the perfect crystal, but not any shared ones behind its element's energy."]}}